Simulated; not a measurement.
{"formula": "LaFe2C2", "space_group": "Fddd", "property": "electric field gradients and quadrupole couplings", "method": {"name": "r²SCAN", "program": "dft", "known_error": "In our tests on 74 crystals, none a known magnet or with a U, 83 quadrupole couplings lay typically 10% from the measured ones, but small ones can be far off, and in four salts with nearly degenerate d orbitals Fe's Mössbauer splittings were mostly 1.6 to 3 times too large."}, "notes": ["The gradients are for atoms at rest. Vzz is the tensor's principal value of largest size. A coupling is the size of eQVzz/h, for the isotope's tabulated quadrupole moment Q (Stone, IAEA, INDC(NDS)-0833, 2021).", "The gradients are those of the magnetic state, whose order, uneven filling of the orbitals or slight distortion can give a site a gradient or an asymmetry that the structure's symmetry forbids. Where it makes a site's atoms differ, the largest is given. An NQR line leaves out the hyperfine field of that order, which would split it.", "The remaining notes are on the crystal's structure and ground state.", "r²SCAN puts the magnetic metals Cr, Fe and Co too low in energy beside many of their compounds, so one that has been made can seem unstable, most of all where that element is among its competing phases.", "r²SCAN can give a metal moments that are too large, or that the real one lacks, and can choose the wrong order."], "caution": "Some of these results are doubtful; see the notes after them.", "values": {"sites": {"La": {"Vzz_1e21_V_per_m2": -1.04, "asymmetry": 0.63, "Vzz_axis": "along a", "isotope": "139La", "quadrupole_coupling_size_MHz": 5.16, "highest_NQR_line_MHz": 1.06}, "Fe": {"Vzz_1e21_V_per_m2": -2.5, "asymmetry": 0.66}, "C": {"Vzz_1e21_V_per_m2": 1.43, "asymmetry": 0.39}}}, "structure": {"origin_choice": 2, "cell": {"a": 5.968, "b": 8.663, "c": 9.347}, "sites": [["La", "8a", 0.125, 0.125, 0.125], ["Fe", "16g", 0.125, 0.125, 0.4919], ["C", "16f", 0.125, 0.4492, 0.125]], "relaxed_in": "r²SCAN", "starting_structure": "a calculated one from the Alexandria database"}, "ground_state": {"method": "r²SCAN", "program": "dft", "energy_above_hull_meV_per_atom": 152, "magnetic_order": "antiferromagnetic", "kind_of_order_is_decided_in_this_method": false}, "notes_on_the_results": {"notes": ["At Fe and C, a coarser mesh of k-points may change the gradient by up to a quarter, or by 0.04 × 10²¹ V/m² where it is small.", "The remaining notes are on the crystal's structure and ground state.", "Another structure of this formula, one from Alexandria in space group I4/mmm, lies 29 meV per atom below the crystal.", "The magnetic order is undecided, since the lowest states are too close to rank with confidence."]}, "run_times": {"this_property": ["r²SCAN single point with electric field gradients, 2 runs (10 atoms, spin-polarised): 2.5 min (12×12×12 k-mesh) and 4.5 min (16×16×16 k-mesh) on 16 vCPUs (Intel Xeon)."]}}